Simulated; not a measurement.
{"formula": "YMgAgGa", "space_group": "F-43m", "property": "plasma frequency and Fermi velocity", "method": {"name": "r²SCAN", "program": "The DFT code and BoltzTraP2 26.3.1", "known_error": "In our tests on 28 metals, its plasma frequencies missed the measured ones by 13% in the median and were mostly too high, most of all in the magnets Fe and FeSn, at 1.7 and 2.6 times the measured."}, "notes": ["BoltzTraP2 interpolated the bands from 104 irreducible k-points. The sums over the Fermi surface are at 300 K, without spin–orbit coupling. The plasma frequency is Drude's, unscreened. All electrons are taken to have one mean free path λ, which isn't calculated. Correlations that make electrons heavier are left out."], "structure": {"cell": {"a": 6.904}, "sites": [["Y", "4a", 0, 0, 0], ["Mg", "4b", 0.5, 0.5, 0.5], ["Ag", "4c", 0.25, 0.25, 0.25], ["Ga", "4d", 0.75, 0.75, 0.75]], "relaxed_in": "r²SCAN", "starting_structure": "a calculated one from the Alexandria database"}, "values": {"plasma_frequency_eV": 5.34, "rms_fermi_velocity_1e5_m_per_s": 8.56, "resistivity_times_mean_free_path_1e-16_ohm_m2": 14.8}, "ground_state": {"method": "r²SCAN", "program": "dft", "energy_above_hull_meV_per_atom": 50, "magnetic_order": "none"}, "notes_on_the_results": {"notes": ["On their own k-mesh, these sums have 0.31 states per eV and atom at the Fermi level."]}, "run_times": {"this_property": ["r²SCAN single point with band energies, 3 runs (4 atoms, 8×8×8 k-mesh): from 6 s (bands at 45 k-points) to 12 s (bands at 320 k-points) on 4 vCPUs (AMD EPYC), summing to 27 s.", "BoltzTraP2, band interpolation and Boltzmann transport, 2 runs (4 atoms, 2 bands): 6 s (45 irreducible k-points) and 7 s (104 irreducible k-points) on 4 vCPUs (AMD EPYC).", "Together these used 2.7 vCPU-minutes."]}}